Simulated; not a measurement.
{"formula": "Mg2AlSbO6", "space_group": "R3", "property": "Pockels effect", "method": {"name": "r²SCAN perturbation theory for χ⁽²⁾, the Raman tensors, the Born charges and the vibrations at Γ, in a clamped cell at 0 K and at low optical frequency", "program": "The DFT code, with our own scripts for combining those by Veithen, Gonze and Ghosez's formula", "known_error": "In our tests on ten bulk crystals with gaps over 1.5 eV in r²SCAN, a main entry was typically 16% from the measured one and 0.6 to 1.3 times it, but three or four times off against films of AlN and GaN, and other entries were rougher."}, "notes": ["r is in Voigt's notation, with x along a and z along c. Symmetry gives the entries that aren't listed, and all change sign in the inverted crystal.", "Each largest value is over all polarisations of the light and directions of the field. The field's sense, which isn't given, is the one that makes r positive, and its parts' signs follow that.", "A field E changes the refractive index n by −n³rE/2.", "The values leave out spin–orbit coupling.", "The remaining notes are on the crystal's structure and ground state.", "The gap in r²SCAN is typically 20 to 30% too narrow, by our tests."], "structure": {"cell": {"a": 5.072, "c": 13.479}, "sites": [["Mg", "3a", 0, 0, 0], ["Mg", "3a", 0, 0, 0.4996], ["Al", "3a", 0, 0, 0.2111], ["Sb", "3a", 0, 0, 0.7088], ["O", "9b", 0.0453, 0.6994, 0.2784], ["O", "9b", 0.0508, 0.3579, 0.7806]], "relaxed_in": "r²SCAN", "starting_structure": "a calculated one from the Alexandria database"}, "values": {"largest_r_pm_per_V": 1.26, "largest_n3r_pm_per_V": 7.84, "largest_n3r_over_the_permittivity_along_the_field_pm_per_V": 0.67, "of_the_largest_r": {"light_polarised": "along a", "field": "at θ = 18° from z and φ = −49° from x", "electrons_part_pm_per_V": 0.12, "ions_part_pm_per_V": 1.14, "clamped_permittivity_along_the_field": 11.9, "vibrations_that_give_most": [{"frequency_cm-1": 310, "part_pm_per_V": 1.24, "kinetic_energy": "51% on Mg and 49% on O"}, {"frequency_cm-1": 337, "part_pm_per_V": 0.66, "kinetic_energy": "30% on Mg, 29% on Al, 27% on O and 14% on Sb"}, {"frequency_cm-1": 466, "part_pm_per_V": -0.39, "kinetic_energy": "93% on O"}]}, "of_the_largest_n3r_over_the_permittivity": {"light_polarised": "along a", "field": "at θ = 30° from z and φ = −49° from x", "refractive_index": 1.838, "r_pm_per_V": 1.23, "electrons_part_pm_per_V": 0.2, "ions_part_pm_per_V": 1.04, "clamped_permittivity_along_the_field": 11.5, "vibrations_that_give_most": [{"frequency_cm-1": 310, "part_pm_per_V": 1.13, "kinetic_energy": "51% on Mg and 49% on O"}, {"frequency_cm-1": 337, "part_pm_per_V": 0.6, "kinetic_energy": "30% on Mg, 29% on Al, 27% on O and 14% on Sb"}]}, "r_pm_per_V": {"r13": -1.2, "r33": 0.37, "r22": -0.3, "r11": -0.26, "r41": 0.09, "r51": 0.04}, "electrons_parts_pm_per_V": {"r13": 0.0, "r33": 0.55, "r22": -0.34, "r11": -0.22, "r41": 0.0, "r51": 0.0}, "ions_parts_pm_per_V": {"r13": -1.2, "r33": -0.19, "r22": 0.04, "r11": -0.04, "r41": 0.09, "r51": 0.03}, "refractive_indices_for_light_polarised": {"across c": 1.838, "along c": 1.838}}, "ground_state": {"method": "r²SCAN", "program": "dft", "energy_above_hull_meV_per_atom": 33, "magnetic_order": "none"}, "notes_on_the_results": {"notes": ["The electrons' response keeps r²SCAN's own gap, which is about 4.3 eV on its k-mesh, though a mesh can miss the band edges. The cell is clamped, as above its acoustic resonances, so the part that a piezoelectric strain adds is left out.", "The product n³r is largest for about the same light and field as r."]}, "run_times": {"this_property": ["r²SCAN DFPT Raman tensors and χ⁽²⁾ with their ground state (10 atoms, 3×3×3 k-mesh, 5×5×5 k-mesh for the density and further k-points of its own for the field's response): 25 s on 16 vCPUs (AMD EPYC).", "r²SCAN DFPT Γ-point phonons, permittivity and Born charges with their ground state (10 atoms, 98 k-points, further k-points of its own for the field's response): 21 s on 16 vCPUs (AMD EPYC).", "Together these used 12 vCPU-minutes."]}}